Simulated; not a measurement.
{"formula": "Au4AlGe", "space_group": "C2/c", "property": "relaxed structure and formation energy", "method": {"name": "r²SCAN", "program": "dft", "known_error": "On alloys and other crystals with few anions or none in our tests, it missed measured formation enthalpies by 0.05 eV per atom and volumes by 1.5% on average. Its competing phases and elements may have used any of our builds. Put on one zero, their energies agreed within 0.13 meV per atom in nine of ten, but about one magnetic run in fifty ended in another state."}, "notes": ["DFT took every step of the relaxation. No distortion of lower symmetry was looked for, except any that an order of spins or orbitals brings, so the crystal may be unstable against one.", "The values with spin–orbit coupling rest on a further run, with no atom moved. All the others leave it out.", "The hull is built from a list of measured and predicted phases of these elements, in the same method. Most of those were relaxed by a learned potential and then loosely by DFT, which in a few left the potential's cell as it was.", "In our tests the cohesive energies of 22 transition metals missed by 0.4 eV per atom on average, and a compound carries its elements' errors in proportion.", "The states at the Fermi level are averaged over about 0.1 eV.", "A label such as Au1 counts that element's sites, in the structure's order.", "The formation energy is relative to fcc Au, fcc Al and diamond Ge.", "Our list of phases has no other structure of this formula, so none was compared."], "caution": "Some of these results are doubtful; see the notes after them.", "values": {"formation_energy_eV_per_atom": -0.048, "energy_above_hull_meV_per_atom": 129, "cohesive_energy_eV_per_atom": 3.57, "band_gap_eV": 0.0, "states_at_fermi_level_per_eV_per_atom": 0.33, "unenhanced_sommerfeld_coefficient_mJ_per_K2_per_mol_of_atoms": 0.78, "density_g_per_cm3": 13.63, "volume_Å3_per_atom": 18.02, "magnetic_order": "none", "formation_energy_with_spin_orbit_eV_per_atom": -0.051, "band_gap_with_spin_orbit_eV": 0.0, "states_at_fermi_level_with_spin_orbit_per_eV_per_atom": 0.34, "dimensions_of_bonding": 3, "is_polar": false, "nearest_neighbours_Å": {"Au–Ge": 2.6, "Au–Al": 2.64}, "neighbours": {"Au1": "2 Al at 2.73 and 2.76 Å, 8 Au at 2.73 to 3.35 Å and 1 Ge at 2.75 Å", "Au2": "2 Ge at 2.60 and 2.76 Å, 2 Al at 2.64 and 2.65 Å and 6 Au at 2.80 to 3.35 Å", "Al": "8 Au at 2.64 to 2.76 Å and 2 Al at 2.78 Å", "Ge": "6 Au (2 at 2.60, 2 at 2.75 and 2 at 2.76 Å) and 2 Ge at 3.04 Å"}, "shortest_distances_of_other_pairs_Å": {"Al–Ge": 3.86}, "lowest_mixture_of_other_formulas": [{"formula": "Au4Al", "space_group": "P2_13", "share_of_atoms": 0.833, "formation_energy_eV_per_atom": -0.212, "structure_is_from": "the Materials Project"}, {"formula": "Ge", "share_of_atoms": 0.167}], "energy_above_that_mixture_meV_per_atom": 129, "lower_form_from_a_second_start": {"space_group": "C2/c", "cell": {"a": 10.301, "b": 7.47, "c": 5.833, "beta": 100.92}, "sites": [["Au", "8f", 0.1182, 0.2722, 0.0984], ["Au", "8f", 0.2997, 0.4237, 0.481], ["Al", "4e", 0, -0.0653, 0.25], ["Ge", "4e", 0, 0.5378, 0.25]]}}, "structure": {"cell": {"a": 7.612, "b": 10.379, "c": 5.56, "beta": 100.12}, "sites": [["Au", "8f", 0.0787, 0.2208, 0.0237], ["Au", "8f", 0.239, 0.3922, 0.4403], ["Al", "4e", 0, -0.0034, 0.25], ["Ge", "4e", 0, 0.5591, 0.25]], "relaxed_in": "r²SCAN", "before_relaxation": {"source": "a calculated one from the Alexandria database", "space_group": "C2/c", "cell": {"a": 7.709, "b": 10.389, "c": 5.61, "beta": 95.86}, "sites": [["Au", "8f", 0.0776, 0.2166, 0.0146], ["Au", "8f", 0.236, 0.3887, 0.4203], ["Al", "4e", 0, 0.0051, 0.25], ["Ge", "4e", 0, 0.5561, 0.25]]}}, "notes_on_the_results": {"notes": ["Started from a learned potential's guess instead, DFT relaxes the crystal into another form, with space group C2/c and 18.36 Å³ per atom, which is 34 meV per atom lower, and which the energy above the hull doesn't count.", "Neighbours in that form: Au1 has 2 Ge at 2.57 and 2.59 Å, 2 Al at 2.66 and 3.00 Å and 6 Au at 2.80 to 3.27 Å. Au2 has 2 Al at 2.57 and 2.67 Å, 7 Au at 2.80 to 3.13 Å and 1 Ge at 3.24 Å. Al has 8 Au (6 at 2.57 to 2.67 and 2 at 3.00 Å), 1 Ge at 2.96 Å and 2 Al at 3.07 Å. Ge has 6 Au (2 at 2.57, 2 at 2.59 and 2 at 3.24 Å), 1 Al at 2.96 Å and 2 Ge at 2.97 Å.", "The other values and the later notes are of the crystal, and not of that form.", "No lower state came from starting with parallel spins."]}, "run_times": {"relaxation_and_ground_state": ["The learned potential PET-MAD, first guess at the structure, which DFT may not use (12 atoms): 13 s on 4 vCPUs (AMD EPYC).", "r²SCAN single point, 4 runs (12 atoms): from 16 s (150 k-points, light settings) to 34 s (48 k-points, spin-polarised) on 4 vCPUs (Intel Xeon), summing to 1.7 min.", "r²SCAN single point, 6 runs (12 atoms): from 11 s (150 k-points, spin-polarised, light settings) to 28 s (448 k-points) on 16 vCPUs (Intel Xeon), summing to 1.9 min.", "r²SCAN relaxation, 6 runs (12 atoms): from 9 s (75 k-points, 5 steps) to 48 s (420 k-points, 7 steps) on 16 vCPUs (Intel Xeon), summing to 2.8 min.", "r²SCAN single point with band energies (12 atoms, 252 k-points, bands at 348 k-points): 24 s on 16 vCPUs (Intel Xeon).", "r²SCAN single point with density of states (12 atoms, 96 k-points, 768-point k-mesh for the density of states): 10 s on 16 vCPUs (Intel Xeon).", "r²SCAN+SOC single point with density of states (12 atoms, 96 k-points, 768-point k-mesh for the density of states): 64 s on 16 vCPUs (Intel Xeon).", "Together these used 1.8 vCPU-hours."]}}